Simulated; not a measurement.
{"formula": "CaAgIrF6", "space_group": "P-31c", "property": "relaxed structure and formation energy", "method": {"name": "r²SCAN", "program": "our DFT code", "known_error": "On oxides and halides in our tests, it missed measured formation enthalpies by 0.07 eV per atom and volumes by 1% on average. Its competing phases and elements may have used any of our builds. Put on one zero, their energies agreed within 0.13 meV per atom in nine of ten, but about one magnetic run in fifty ended in another state."}, "notes": ["A learned potential took the relaxation's first steps, and DFT finished it. No distortion of lower symmetry was looked for, except any that an order of spins or orbitals brings, so the crystal may be unstable against one.", "The values with spin–orbit coupling rest on a further run, with no atom moved. All the others leave it out. In our tests on six compounds, our DFT code and VASP differed by 0.01 eV per atom on average in the coupling's effect on the formation energy.", "The hull is built from a list of measured and predicted phases of these elements, in the same method. Most of those were relaxed by a learned potential and then loosely by DFT, which in a few left the potential's cell as it was.", "In our tests the cohesive energies of 22 transition metals missed by 0.4 eV per atom on average, and a compound carries its elements' errors in proportion.", "The formation energy is relative to fcc Ag, fcc Ca, fcc Ir and F₂ molecules.", "Our list of phases has no other structure of this formula, so none was compared.", "r²SCAN puts Cu's and Ag's filled d levels too high, so such a compound's gap is typically 1 to 2 eV too narrow, and can close.", "With spin–orbit coupling a gap in r²SCAN is usually too narrow, so it needn't be nearer the real one than the gap without."], "structure": {"cell": {"a": 5.784, "c": 9.377}, "sites": [["Ag", "2b", 0, 0, 0], ["Ca", "2c", "1/3", "2/3", 0.25], ["Ir", "2d", "2/3", "1/3", 0.25], ["F", "12i", 0.0327, 0.3747, 0.636]], "relaxed_in": "r²SCAN", "before_relaxation": {"source": "a calculated one from the Alexandria database", "space_group": "P-31c", "cell": {"a": 5.801, "c": 9.885}, "sites": [["Ag", "2b", 0, 0, 0], ["Ca", "2c", "1/3", "2/3", 0.25], ["Ir", "2d", "2/3", "1/3", 0.25], ["F", "12i", 0.0325, 0.375, 0.638]]}}, "values": {"formation_energy_eV_per_atom": -2.319, "energy_above_hull_meV_per_atom": 74, "cohesive_energy_eV_per_atom": 4.25, "band_gap_eV": 2.41, "gap_is_direct": true, "least_direct_gap_eV": 2.41, "density_g_per_cm3": 5.55, "volume_Å3_per_atom": 15.09, "magnetic_order": "none", "formation_energy_with_spin_orbit_eV_per_atom": -2.33, "band_gap_with_spin_orbit_eV": 2.05, "least_direct_gap_with_spin_orbit_eV": 2.05, "dimensions_of_bonding": 3, "is_polar": false, "nearest_neighbours_Å": {"Ir–F": 2.02, "Ca–F": 2.27, "Ag–F": 2.44}, "neighbours": {"Ag": "6 F at 2.44 Å [AgF₆ octahedron, angles 85 to 95°]", "Ca": "6 F at 2.27 Å [CaF₆ octahedron, angles 73 to 100°]", "Ir": "6 F at 2.02 Å [IrF₆ octahedron, angles 84 to 95°]", "F": "1 Ir at 2.02 Å, 1 Ca at 2.27 Å and 1 Ag at 2.44 Å"}, "shortest_distances_of_other_pairs_Å": {"Ca–Ir": 3.34}, "lowest_mixture_of_other_formulas": [{"formula": "Ag2IrF6", "space_group": "P4_2/mnm", "share_of_atoms": 0.5, "formation_energy_eV_per_atom": -1.488, "structure_is_from": "OQMD"}, {"formula": "CaF2", "space_group": "Fm-3m", "share_of_atoms": 0.25, "formation_energy_eV_per_atom": -4.245, "structure_is_from": "the Materials Project"}, {"formula": "CaIrF6", "space_group": "R-3", "share_of_atoms": 0.222, "formation_energy_eV_per_atom": -2.643, "structure_is_by_analogy": true}, {"formula": "Ir", "share_of_atoms": 0.028}], "energy_above_that_mixture_meV_per_atom": 74}, "notes_on_the_results": {"notes": ["Through its 6 F, Ag shares corners with 6 Ca and 6 Ir. Through its 6 F, Ca shares edges with 3 Ir, and corners with 6 Ag. Through its 6 F, Ir shares edges with 3 Ca, and corners with 6 Ag.", "No moments survive from a start with parallel spins.", "The band gap is direct, at Γ."]}, "run_times": {"relaxation_and_ground_state": ["The learned potential PET-MAD, first guess at the structure, which DFT may not use (18 atoms): 16 s on 4 vCPUs (AMD EPYC).", "Our DFT code, r²SCAN single point, 3 runs (18 atoms): from 7 s (24 k-points) to 18 s (196 k-points) on 4 vCPUs (AMD EPYC), summing to 41 s.", "Our DFT code, r²SCAN relaxation, 2 runs (18 atoms, 48 k-points): 11 s (2 steps) and 19 s (7 steps) on 4 vCPUs (AMD EPYC).", "Our DFT code, r²SCAN single point with band energies (18 atoms, 48 k-points, bands at 50 k-points): 7 s on 16 vCPUs (AMD EPYC).", "Our DFT code, r²SCAN single point with band energies (18 atoms, 48 k-points, bands at 3 k-points): 7 s on 4 vCPUs (AMD EPYC).", "Our DFT code, r²SCAN+SOC single point with band energies, 2 runs (18 atoms, 24 k-points): 12 s (bands at 10 k-points) and 15 s (with a search for the band edges over many further k-points) on 16 vCPUs (AMD EPYC).", "Together these used 15 vCPU-minutes."]}}